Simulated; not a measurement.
{"formula": "SnGeO4", "space_group": "Cmmm", "property": "Seebeck coefficient against doping and temperature", "of": {"carriers": "holes"}, "method": {"name": "Boltzmann equation at a constant relaxation time, on HSE06's bands with spin–orbit coupling, as our own script fitted them to its levels and r²SCAN's", "program": "The DFT code and BoltzTraP2 26.3.1"}, "notes": ["BoltzTraP2 interpolated the bands from 163 k-points that symmetry leaves distinct, and misses further points near the edges by about 1 meV.", "Each mass is that of one parabolic band with as many holes and the same conductivity or Seebeck coefficient.", "The values without an axis are for grains of all orientations side by side.", "While one sign of carrier conducts, the coefficient depends on how the relaxation time changes with energy, and not on its length. The second set of values has scattering in proportion to the density of states, which in doped crystals missed measurements by more, nearly always falling short, and sometimes had the wrong sign.", "Doping only moves the Fermi level in the static crystal's bands, which is crude at 10²¹ per cm³. Phonon drag and polarons are left out, and whether the crystal can be so doped or so heated isn't calculated.", "The remaining notes are on the crystal's structure and ground state.", "The gap of an oxide of Zn, Cd, In or tetravalent Sn in r²SCAN is often half the real one."], "caution": "Some of these results are doubtful; see the notes after them.", "values": {"net_doping_per_cm3": [1e+18, 1e+19, 1e+20, 1e+21], "seebeck_coefficient_microvolt_per_K": {"300 K": [537, 340, 159, 47], "600 K": [633, 436, 244, 93], "900 K": [696, 498, 304, 139]}, "seebeck_coefficient_with_scattering_by_density_of_states_microvolt_per_K": {"300 K": [480, 285, 113, 16], "600 K": [572, 375, 185, 38], "900 K": [626, 428, 233, 65]}, "seebeck_coefficient_by_axis_microvolt_per_K": {"a": {"300 K": [535, 339, 158, 44], "600 K": [630, 432, 240, 86], "900 K": [688, 490, 295, 126]}, "b": {"300 K": [538, 342, 159, 46], "600 K": [633, 435, 243, 91], "900 K": [694, 496, 302, 136]}, "c": {"300 K": [537, 341, 160, 52], "600 K": [638, 441, 250, 104], "900 K": [708, 510, 316, 156]}}, "conductivity_over_relaxation_time_1e18_per_ohm_m_s": {"300 K": [0.019, 0.19, 1.8, 15], "600 K": [0.017, 0.17, 1.7, 14], "900 K": [0.015, 0.15, 1.5, 13]}, "conductivity_over_relaxation_time_by_axis_1e18_per_ohm_m_s": {"a": {"300 K": [0.021, 0.21, 2.0, 16], "600 K": [0.019, 0.19, 1.8, 14], "900 K": [0.016, 0.16, 1.6, 13]}, "b": {"300 K": [0.02, 0.2, 2.0, 16], "600 K": [0.019, 0.18, 1.8, 15], "900 K": [0.016, 0.16, 1.6, 14]}, "c": {"300 K": [0.016, 0.16, 1.5, 13], "600 K": [0.014, 0.14, 1.4, 13], "900 K": [0.013, 0.13, 1.3, 12]}}, "fermi_level_below_the_valence_band_top_eV": {"300 K": [-0.1, -0.04, 0.04, 0.22], "600 K": [-0.25, -0.13, 0.0, 0.2], "900 K": [-0.43, -0.25, -0.07, 0.17]}, "conductivity_mass_in_electron_masses": {"300 K": [1.5, 1.5, 1.5, 1.9], "600 K": [1.6, 1.6, 1.7, 2.0], "900 K": [1.8, 1.8, 1.9, 2.2]}, "seebeck_mass_in_electron_masses": {"300 K": [1.4, 1.4, 1.4, 1.6], "600 K": [1.5, 1.5, 1.5, 1.6], "900 K": [1.6, 1.6, 1.6, 1.8]}, "highest_power_factor_over_relaxation_time_1e10_W_per_m_K2_s": {"300 K": 4.7, "600 K": 13, "900 K": 25}, "doping_at_that_power_factor_per_cm3": {"300 K": 2e+20, "600 K": 4e+20, "900 K": 1e+21}, "seebeck_coefficient_at_that_power_factor_microvolt_per_K": {"300 K": 129, "600 K": 137, "900 K": 139}, "gap_of_these_bands_eV": 2.97}, "structure": {"cell": {"a": 6.428, "b": 6.545, "c": 3.043}, "sites": [["Sn", "2a", 0, 0, 0], ["Ge", "2c", 0.5, 0, 0.5], ["O", "4h", 0.2084, 0, 0.5], ["O", "4i", 0, 0.3166, 0]], "relaxed_in": "r²SCAN", "starting_structure": "a calculated one from the Open Quantum Materials Database"}, "ground_state": {"method": "r²SCAN", "program": "dft", "energy_above_hull_meV_per_atom": 51, "magnetic_order": "none"}, "notes_on_the_results": {"notes": ["The bands are r²SCAN's, corrected by a fit to HSE06's own levels at 72 k-points. Near the edges the fit misses a point that is left out of it by about 2 meV, on average.", "The bands have a gap of 2.97 eV, against a gap of 1.84 eV in r²SCAN with spin–orbit coupling.", "Within 0.3 eV of their top, the valence bands have maxima at Γ (one valley).", "The highest power factor is sought among the dopings of 10¹⁷ to 10²¹ per cm³ that give the coefficient the carriers' own sign, and leave the Fermi level within 0.5 eV of the gap. At 900 K it is still rising at one of those limits."], "on_the_method": {"known_error": "In our only tests with gaps over 1 eV in r²SCAN, on three oxides and TiCoSb, whose gaps reach 2.2 eV, it fell short of all 14 measured coefficients, typically by a third."}}, "run_times": {"this_property": ["r²SCAN+SOC single point with band energies (6 atoms, 128 k-points, bands at 105 k-points): 7 s on 16 vCPUs (AMD EPYC).", "r²SCAN+SOC single point with band energies, 4 runs (6 atoms, 128 k-points): from 7 s (bands at 4 k-points) to 13 s (bands at 49 k-points) on 4 vCPUs (AMD EPYC), summing to 41 s.", "Gaussian-process model of a hybrid's correction to the bands, 3 runs: 1 to 2 s each on 4 vCPUs (AMD EPYC), summing to 5 s.", "HSE06+SOC single point with band energies, 2 runs (6 atoms, 90 k-points, light settings): 24 s (bands at 20 k-points) and 34 s (bands at 28 k-points) on 16 vCPUs (AMD EPYC).", "BoltzTraP2, band interpolation and Boltzmann transport (6 atoms, 4 bands, 163 irreducible k-points): 8 s on 4 vCPUs (AMD EPYC).", "BoltzTraP2, band interpolation and search for valleys (6 atoms, 4 bands, 163 irreducible k-points): 4 s on 4 vCPUs (AMD EPYC).", "Together these used 21 vCPU-minutes."]}}